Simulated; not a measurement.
{"step": "NH3* → NH2* + H*", "covered_by": "CH2CHCH2*, 2 in the cell, or 1.8 a nm²", "face": "Mo(110)", "about": "Part of a network of reactions for the thermal atomic layer deposition of Mo on itself. The slab was cut from the crystal at rev-vdW-DF2's lattice (a = 3.149 Å), and is 6.7 Å thick, with its lowest 50% of atoms held. In rev-vdW-DF2's tests of this slab with Cl, CO and an adatom, a finer k-mesh than the energies' moved an energy of adsorption by up to 0.03 eV (1.5%), a wider cell (where the site was the same) by 0.02 eV (0.8%), and more held layers by 0.02 eV (0.9%), where the percentages are of those energies' mean size. ", "method": "Plane-wave PAW DFT in our DFT code. rev-vdW-DF2 made the structures and vibrations, from starts that learned potentials proposed, and r²SCAN+rVV10, optB88-vdW and RPBE are single points on those structures. optB88-vdW is close kin to rev-vdW-DF2, so their agreement shows little. RPBE has no dispersion, so it binds large fragments too weakly, to the slab and to each other. A star marks what is adsorbed. Energies are electronic, with no zero-point energy unless they say so. PET-MAD ran with D3 dispersion. The slab is Mo64, with its lowest 32 atoms held, in a cell of 1.12 nm² by 22.5 Å, with a dipole correction. Its k-mesh is 2×2 shifted for structures and 3×3 for energies, which are extrapolated from a Gaussian smearing of 0.2 eV. Each energy had a search for lower electronic states. rev-vdW-DF2's also tested for a magnet, and the other methods have spin only where it found one. In a bond or a structure the slab's atoms are marked (s) and the layer's (l), and z is from the slab's highest atom under the layer alone. Atoms count as bonded within 1.22 times the sum of their covalent radii plus 0.1 Å, and hollows of different stacking aren't told apart. Wavenumbers are with the slab held still, so by the reduced mass the stretch of a bond to one of its atoms is too low, by up to about half where that atom is much the lighter. The layer is held still too, so the stretch of a heavy atom's bond to one of its light atoms can be several times too low. The layer's copies are spectators, and whatever the equation names is added to them. Every structure has that same count, which stay whole on the slab but are arranged anew, and its energy is taken against the layer alone, as its own search arranged it, which needn't be the lowest way. What is added can squeeze the spectators into the rest of a small cell, which can cost more than on a wide face at this coverage. Only a metal atom that is added, bare or in a complex, may bond to spectators, and not if one of its ligands is their like. Any other bond to one counts as another species, and so as another step. Whether such a layer would form, or last at a process's temperature, isn't tested here. Each reactant and product is at its lowest found, in a cell of its own with the whole layer.", "the_layer_alone_in_rev-vdW-DF2": {"copies_by_their_bonds": {"C to 1 Mo; C to 2 Mo; C to 3 Mo; H to 1 Mo (×2)": 2}}, "search": "The learned potential PET-MAD began 18 scans and 40 guesses with the bonds half made, tried tops in 96 further arrangements of the spectators, and refined the lowest. DFT tried 3 of its lowest paths, and a lower one may exist. Moves between sites, of the spectators too, are taken to be faster than the step.", "known_errors": ["Against 15 barriers of small molecules on Ru, Rh, Ir and NiAl, derived from measurements (three are those of functionals that match molecular beams, one of them RPBE), the mean absolute error was 0.41 eV (46% of the mean size) in rev-vdW-DF2, 0.50 (55%) in r²SCAN+rVV10, 0.35 (39%) in optB88-vdW and 0.16 (18%) in RPBE. On average rev-vdW-DF2 put the 7 from the gas 0.56 eV (77%) too low, the 5 splittings on the surface 0.29 eV (31%) too low and the 3 recombinations 0.28 eV (22%) too high. In rev-vdW-DF2, 29 differences between them of over 0.2 eV (0.87 on average) were 58% off, and 86% had the right sign. So rev-vdW-DF2 missed our pass mark (0.2 eV and 25%, with differences under 50% off and 85% right in sign). RPBE met it. Trends between faces are barely tested. No measured case had a halogen, a precursor or a large ligand, or was on Mo or a silicide.", "That check is of clean faces. Among spectators only two values were checked, water's binding among O on Ru and CO's barrier to burning among O on Rh (with 0.44 of a layer, against the measured 0.5), and the mean absolute error was 0.18 eV (20% of the mean size) in rev-vdW-DF2, 0.33 (37%) in r²SCAN+rVV10, 0.18 (21%) in optB88-vdW and 0.27 (30%) in RPBE. These are too few for a pass.", "A lower arrangement may exist. A fragment that is no step's reactant has seldom had such a start.", "Of 161 random states and tops on covered faces, a search twice as long from another seed found one lower by over 0.1 eV for 29 (18%), by 1.12 eV at most, and only a higher one for 25. It found one for 1 of the 2 that had none.", "In 14 random cases with no spin in the narrower cells, VASP's r²SCAN+rVV10 gave the saddles' heights over their two ends within 0.008 eV of this program's on average (1.0% of their mean size), and 0.04 eV at worst."], "outcome": "The top is a saddle that was converged on DFT's forces, with a negative curvature along its mode. DFT relaxations from its two sides gave the structures before and after it. Those could stop at 0.05 eV/Å, so either may be a shelf and no true minimum.", "top_above_the_reactants_eV": {"covered": {"rev-vdW-DF2": 0.68, "r²SCAN+rVV10": 0.67, "optB88-vdW": 0.73, "RPBE": 0.77, "range": "0.10 eV, 14% of their mean size (0.06 eV without RPBE)"}, "clean": {"rev-vdW-DF2": 0.76, "r²SCAN+rVV10": 0.78, "optB88-vdW": 0.82, "RPBE": 0.92}}, "top_above_the_free_molecule_eV": {"covered": {"rev-vdW-DF2": -0.3, "r²SCAN+rVV10": -0.39, "optB88-vdW": -0.25, "RPBE": 0.31, "range": "0.70 eV, 224% of their mean size (0.14 eV without RPBE)", "signs": "differ, but only by RPBE's"}, "clean": {"rev-vdW-DF2": -0.35, "r²SCAN+rVV10": -0.44, "optB88-vdW": -0.3, "RPBE": 0.26}}, "top_above_the_products_eV": {"covered": {"rev-vdW-DF2": 1.66, "r²SCAN+rVV10": 1.75, "optB88-vdW": 1.71, "RPBE": 1.62, "range": "0.13 eV, 8% of their mean size (0.09 eV without RPBE)"}, "clean": {"rev-vdW-DF2": 1.59, "r²SCAN+rVV10": 1.68, "optB88-vdW": 1.64, "RPBE": 1.57}}, "reaction_energy_eV": {"covered": {"rev-vdW-DF2": -0.98, "r²SCAN+rVV10": -1.08, "optB88-vdW": -0.98, "RPBE": -0.85, "range": "0.23 eV, 24% of their mean size (0.10 eV without RPBE)", "signs": "agree"}, "clean": {"rev-vdW-DF2": -0.83, "r²SCAN+rVV10": -0.9, "optB88-vdW": -0.82, "RPBE": -0.65}}, "rise_of_the_top_from_the_clean_face_eV": {"rev-vdW-DF2": 0.05, "r²SCAN+rVV10": 0.05, "optB88-vdW": 0.05, "RPBE": 0.05, "range": "0.00 eV, of values near zero (0.00 eV without RPBE)", "signs": "agree"}, "rates": {"about": "By transition-state theory, at kT/h over the highest in free energy of the top and the two sides, with no tunnelling, diffusion or count of equivalent paths. Where two fragments meet, a constant is per site, and is to be multiplied by both coverages. The adsorbate's atoms vibrate harmonically on a rigid slab, with imaginary modes and those under 50 cm⁻¹ raised to that, which understates the entropy of what is loosely bound. They leave out the layer's own vibrations and the entropy of its arrangements.", "°C": [200, 300, 400], "forward": {"rev-vdW-DF2_zero_point_change_to_the_top_eV": -0.19, "rev-vdW-DF2_prefactor_over_the_top_at_300_°C_per_s": "1.5e+12", "log10_rate_constant_per_s": {"rev-vdW-DF2": [6.9, 7.9, 8.5], "r²SCAN+rVV10": [7.0, 7.9, 8.6], "optB88-vdW": [6.4, 7.4, 8.1], "RPBE": [5.9, 7.1, 7.8], "range": [1.1, 0.8, 0.8], "range_without_RPBE": [0.6, 0.5, 0.5]}}, "backward": {"rev-vdW-DF2_zero_point_change_to_the_top_eV": -0.04, "rev-vdW-DF2_prefactor_over_the_top_at_300_°C_per_s": "1.6e+13", "log10_rate_constant_per_s": {"rev-vdW-DF2": [-4.1, -1.1, 1.1], "r²SCAN+rVV10": [-5.1, -1.9, 0.4], "optB88-vdW": [-4.6, -1.5, 0.8], "RPBE": [-3.7, -0.7, 1.4], "range": [1.4, 1.2, 1.0], "range_without_RPBE": [1.0, 0.8, 0.7]}}, "from_the_gas": {"about": "Of an ideal gas that is trapped at every collision, and then either leaves or takes this step, on 15 sites a nm². It assumes a free way to where the path begins, which may be a ready hole in the layer, so the real chance may be orders of magnitude lower.", "collisions_per_site_and_s_at_10_Pa": [20000.0, 18000.0, 16000.0], "log10_chance_per_collision_if_the_way_in_is_free": {"rev-vdW-DF2": [0.0, -0.2, -0.3], "r²SCAN+rVV10": [0.0, 0.0, -0.1], "optB88-vdW": [-0.1, -0.4, -0.6], "RPBE": [-5.5, -5.0, -4.7], "range": [5.5, 5.0, 4.6], "range_without_RPBE": [0.1, 0.4, 0.5]}}}, "in_rev-vdW-DF2": {"apart": {"NH3*": "N to 1 Mo", "H*": "H to 3 Mo", "NH2*": "N to 2 Mo"}, "along_the_path": {"before": {"eV_against_the_top_on_the_structures_mesh": -0.59, "parting_N1–H4_Å": 1.03, "bonded": "N to 1 Mo"}, "top": {"eV_against_the_top_on_the_structures_mesh": 0.0, "parting_N1–H4_Å": 1.32, "bonded": "N to 2 Mo; H to 1 Mo"}, "after": {"eV_against_the_top_on_the_structures_mesh": -1.57, "parting_N1–H4_Å": 2.89, "bonded": "N to 2 Mo; H to 2 Mo"}}, "at_the_top": {"bonds_to_the_slab_Å": {"N1–Mo(s)": [2.23, 2.45], "H4–Mo(s)": [1.95]}, "own_bonds_Å": {"N1–H2": 1.03, "N1–H3": 1.03, "N1–H4": 1.32}, "bader_charge_e": -0.34, "bader_charges_e": {"N1": -1.12, "H2": 0.36, "H3": 0.36, "H4": 0.05}, "work_function_eV": {"the_layer_alone": 3.99, "with_it": 3.61}, "wavenumbers_cm-1": "1270i 151 221 374 425 537 789 990 1399 1536 3275 3362", "to_the_nearest_spectators_Å": ["H3–H(l) 2.70", "H4–H(l) 3.99"], "structure_Å": "N1 0.00 0.00 1.84; H2 0.56 0.65 2.41; H3 -0.68 -0.45 2.47; H4 1.06 -0.73 1.54; Mo(s) 0.24 -1.53 -0.05; Mo(s) -0.78 1.03 0.02; H(l) -2.99 -1.76 1.99; H(l) 0.88 -4.70 1.95"}}, "doubts": ["The barrier to getting through the layer from the gas has no estimate here, and may be what limits this step."], "run_times": ["a search for a fragment's layers with the learned potential PET-MAD (128 atoms): 2,305 s on 16 vCPUs (AMD EPYC).", "anneals by molecular dynamics, and relaxations with a learned potential, and not DFT (80 atoms): 103 s on one shared H100.", "relaxations with a learned potential, and not DFT (80 atoms): 1 s on one shared H100.", "rev-vdW-DF2 relaxation of a slab in our DFT code, 4 runs (80 atoms): 76 to 92 s each on 16 vCPUs (AMD EPYC).", "rev-vdW-DF2 single point on a slab in our DFT code, with a search for lower electronic states, 4 runs (80 to 84 atoms): 27 to 407 s each on 16 vCPUs (AMD EPYC, Intel Xeon).", "a search for a fragment's poses with the learned potential PET-MAD (68 atoms): 48 s on 16 vCPUs (AMD EPYC).", "a search for a step's saddles with the learned potential PET-MAD, 2 runs (68 to 84 atoms): 505 to 1,415 s each on 16 vCPUs (AMD EPYC).", "a search for a fragment's poses among spectators with the learned potential PET-MAD (84 atoms): 170 s on 16 vCPUs (AMD EPYC).", "rev-vdW-DF2 search for a saddle and its ends in our DFT code, with the learned potential PET-MAD choosing the steps (84 atoms): 636 s on 16 vCPUs (AMD EPYC).", "r²SCAN+rVV10 single point on a slab in our DFT code, with a search for lower electronic states, 2 runs (80 to 84 atoms): 138 to 192 s each on 16 vCPUs (AMD EPYC, Intel Xeon).", "optB88-vdW single point on a slab in our DFT code, with a search for lower electronic states, 2 runs (80 to 84 atoms): 49 to 67 s each on 16 vCPUs (AMD EPYC).", "RPBE single point on a slab in our DFT code, with a search for lower electronic states, 2 runs (80 to 84 atoms): 44 to 45 s each on 16 vCPUs (AMD EPYC).", "rev-vdW-DF2 force constants of an adsorbate by finite differences in our DFT code (84 atoms): 718 s on 16 vCPUs (Intel Xeon)."]}